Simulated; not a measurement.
{"formula": "Ti3FePd12", "space_group": "P4/mmm", "property": "magnetic moments under pressure", "method": {"name": "r²SCAN, from cells of slightly less and more volume with the shape and atoms relaxed, at 0 K", "program": "dft", "known_error": "In our tests of r²SCAN on three strongly magnetic metals, the net moment's fall with pressure was within 12% of the measured one in two of them, but three times too small in YFe₂, and in 29 crystals whose d ln m/d ln V was 1 or more, another meta-GGA found no magnetic order in half, and typically differed by a factor of two in the rest."}, "notes": ["The remaining notes are on the crystal's structure and ground state.", "r²SCAN can give a metal moments that are too large, or that the real one lacks, and can choose the wrong order."], "values": {"log_moment_slope_with_log_volume": 0.14, "hydrostatic_bulk_modulus_GPa": 193}, "structure": {"cell": {"a": 3.885, "c": 15.554}, "sites": [["Ti", "1a", 0, 0, 0], ["Ti", "2g", 0, 0, 0.2545], ["Fe", "1b", 0, 0, 0.5], ["Pd", "1c", 0.5, 0.5, 0], ["Pd", "1d", 0.5, 0.5, 0.5], ["Pd", "2h", 0.5, 0.5, 0.2494], ["Pd", "4i", 0, 0.5, 0.1246], ["Pd", "4i", 0, 0.5, 0.3741]], "relaxed_in": "r²SCAN", "starting_structure": "a calculated one from the Alexandria database"}, "ground_state": {"method": "r²SCAN", "program": "dft", "energy_above_hull_meV_per_atom": 0, "magnetic_order": "antiferromagnetic"}, "notes_on_the_results": {"notes": ["With 2% less and more volume (steps of 0.02 in ln V), and the shape and atoms relaxed, in the same magnetic order, the pressure changes by +4.07 and −3.67 GPa, which is a bulk modulus of 193 GPa. Each 1% of volume changes a by 0.33% and c by 0.34%.", "The integral of the spin density's size, which is 0.26 μB per atom, changes by −0.31% when squeezed and by +0.26% when stretched, so d ln m/d ln V is 0.14."]}, "run_times": {"this_property": ["r²SCAN relaxation in a fixed cell, 6 runs (32 atoms, 200 k-points, spin-polarised): from 2.0 min to 4.5 min (both of those: 2 steps) on 16 vCPUs (Intel Xeon), summing to 18 min."]}}